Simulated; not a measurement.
{"formula": "LiAg5F6", "space_group": "C2/m", "property": "spin–orbit splittings at the band edges", "method": {"name": "r²SCAN with spin–orbit coupling", "program": "dft", "known_error": "In our tests on 11 semiconductors with no atom heavier than tellurium, r²SCAN's split-off energies were typically 5% under the measured ones (in Carrier and Wei, arXiv:cond-mat/0403409), while its gaps are usually too narrow, and its spin splittings have had only one test against measurement (Sakano et al., arXiv:1205.3005)."}, "notes": ["The bands, and so the gap, were made self-consistent with spin–orbit coupling, with no atom moved.", "The crystal has an inversion, which with time reversal keeps every level twofold, so no band's spins are split.", "Coordinates of k are in the reciprocal axes of the conventional cell.", "The remaining notes are on the crystal's structure and ground state.", "r²SCAN puts Cu's and Ag's filled d levels too high, so such a compound's gap is typically 1 to 2 eV too narrow, and can close."], "structure": {"cell": {"a": 6.212, "b": 9.752, "c": 5.561, "beta": 108.92}, "sites": [["Li", "2a", 0, 0, 0], ["Ag", "2d", 0, 0.5, 0.5], ["Ag", "4g", 0, 0.3485, 0], ["Ag", "4h", 0, 0.1917, 0.5], ["F", "4i", 0.1957, 0, 0.7577], ["F", "8j", 0.2122, 0.1453, 0.2139]], "relaxed_in": "r²SCAN", "starting_structure": "a calculated one from the Alexandria database"}, "values": {"r²SCAN_gap_without_the_coupling_eV": 0.38, "r²SCAN_gap_with_the_coupling_eV": 0.34, "valence_top_at": "near k = (0.65, 0, −0.32)", "conduction_bottom_at": "Γ", "valence_spin_splitting_meV": 0, "valence_spin_splitting_coefficient_α_eV_Å": 0, "conduction_spin_splitting_meV": 0, "conduction_spin_splitting_coefficient_α_eV_Å": 0}, "ground_state": {"method": "r²SCAN", "program": "dft", "energy_above_hull_meV_per_atom": 28, "magnetic_order": "none"}, "notes_on_the_results": {"notes": ["Without the coupling, neither edge is a threefold level that lies clear of the other bands, so no split-off energy is given."]}, "run_times": {"this_property": ["r²SCAN+SOC single point with band energies (12 atoms, 96 k-points, with a search for the band edges over many further k-points): 14 s on 16 vCPUs (AMD EPYC)."]}}